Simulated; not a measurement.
{"material": "amorphous Ge₂₀Ag₁₁Se₄₇S₂₂", "nominal_atomic_percent": {"Ag": 11.0, "Ge": 20.0, "S": 22.0, "Se": 47.0}, "how_its_cells_were_made": "The learned potential PET-MAD-S 1.6 cooled 6 melts of about 99 atoms (starting temperature 1200 to 1400 K) at 13 to 15 K/ps, under 1 GPa and with its pressure corrected to DFT's, to 45% of their starting temperature, and then to 300 K in a few ps. VASP, in r²SCAN+rVV10 without spin, then relaxed each glass's atoms and volume at 0 K. The melts were cooled under a load, which was chosen to bring six trial glasses near their measured densities. So fast a quench leaves more disorder than a real glass has, and the composition may really crystallise or unmix.", "cells": 6, "density": {"method": "The volume that VASP's r²SCAN+rVV10 gave after the learned potential's quench.", "known_error": "It was about 4% under the measured density in 32 chalcogenide glasses and films.", "g_per_cm3": 4.37}, "thermal_conductivity": {"method": "Calculated by the harmonic theory of Allen and Feldman, in r²SCAN+rVV10 without spin, by our plane-wave PAW DFT code. That relaxed each cell's atoms again at its volume, to 0.003 eV/Å, and found its force constants by perturbation theory, at 420 eV and Γ. They were interpolated to 4×4×4 wavevectors, with the long-ranged forces of the Born charges. Those forces are left out in cells 2, 3, 4 and 6, where the filled and empty levels at that k-point, which may be a defect's, lie within 0.5 eV, and the levels there are smeared by 0.05 eV. A mode's diffusivity sums its couplings to the others by the heat flux, and we gave that sum's delta function a Gaussian's standard deviation of 0.42 to 0.46 meV, which is four spacings of the lower half of the modes. The modes have Bose–Einstein statistics, and the structure is frozen at every temperature. Anharmonicity, the long free paths of sound waves, any electrons' heat and a film's interfaces are left out.", "known_error": "It usually reads low, and it failed its check on changes. For about 35 chalcogenide glasses and films at room temperature, it gave a median of about 0.75 of the measured value, and 0.6 to 1.15 for eight in ten. Most bulk selenides read about 0.7, as did Ge₂Sb₂Te₅, the best-measured film, while one laboratory's films and two Te-rich glasses mostly read high. It followed the changes among bulk Ge–Ga–Se glasses, but among like tellurides it did worse than assuming none. Other temperatures are unchecked, and many such glasses soften or crystallise below 600 K.", "numerical_tests": "In tests on about ten chalcogenide cells, another k-point moved the value at 300 K by up to 4%, and the recommended 500 eV by about 1% at most. Leaving out the Born charges' forces lowered it by 2 to 6%. VASP's force constants, with our own sum, gave 7% more in one cell. Twice the atoms moved GeSe₂'s by −1 ± 3%.", "cautions": ["Some of these results are doubtful; see the notes after them."], "at_300_k_w_per_m_k": 0.16, "its_standard_error_over_the_cells": 0.004, "by_cell_at_300_k_w_per_m_k": {"1": 0.169, "2": 0.147, "3": 0.155, "4": 0.163, "5": 0.157, "6": 0.172}, "thermal_diffusivity_at_300_k_mm2_per_s": 0.111, "by_temperature_w_per_m_k": {"100 K": 0.144, "150 K": 0.153, "200 K": 0.157, "250 K": 0.159, "300 K": 0.16, "400 K": 0.161, "500 K": 0.162, "600 K": 0.162}, "notes_on_the_results": {"cautions": ["In cells 1 and 4, some interpolated modes away from Γ are imaginary, and are left out.", "Cell 2: It had an imaginary mode of 4.1 cm⁻¹ at Γ, and was pushed along that and relaxed again."]}}, "minimum_thermal_conductivity": {"method": "Cahill and Pohl's formula, for comparison, with the speeds of sound from Voigt's averages of VASP's r²SCAN+rVV10 elastic constants. For those a learned potential proposed how the ions follow a strain.", "known_error": "It reads high. For about 35 chalcogenides, the value at 300 K was a median 1.3 times the measured one, and 1.1 to 2.1 for eight in ten. Such cells' Young's moduli average about 14% under the measured ones, so the speeds are probably a little low.", "longitudinal_and_transverse_speeds_km_per_s": [2.49, 1.3], "at_300_k_w_per_m_k": 0.31, "at_high_temperature_w_per_m_k": 0.32}, "thermodynamics": {"method": "Our harmonic sums over the same r²SCAN+rVV10 modes of our DFT code, at constant volume.", "known_error": "They weren't checked against measurements. They leave out anharmonicity, expansion, the glass transition and the configurational entropy.", "heat_capacity_j_per_g_k": {"100 K": 0.231, "150 K": 0.28, "200 K": 0.306, "250 K": 0.321, "300 K": 0.33, "400 K": 0.339, "500 K": 0.344, "600 K": 0.347}, "vibrational_entropy_at_300_k_j_per_k_and_mole_of_atoms": 39.3, "zero_point_energy_mev_per_atom": 30.1}, "vibrations": {"method": "Our sums over the same harmonic r²SCAN+rVV10 modes and Allen–Feldman diffusivities of our DFT code, with the cells pooled. A participation ratio is 1 where all atoms share a mode's energy equally.", "known_error": "They weren't checked against measurements. In four cells of various glasses, VASP's wavenumbers agreed within about 5 cm⁻¹ (root mean square). So small a cell describes the lowest band poorly, and overstates a localised mode's participation ratio.", "columns": ["per cent of the modes", "their mean diffusivity in mm²/s", "per cent of the conductivity at 300 K", "their mean participation ratio at Γ", "per cent of the infrared intensity at Γ, by the Born charges of cells 1 and 5"], "by_wavenumber_per_cm": {"0 to 50": [15.8, 0.27, 40.9, 0.31, 1.2], "50 to 100": [22.9, 0.172, 37.8, 0.42, 3.5], "100 to 150": [16.9, 0.09, 14.3, 0.31, 8.1], "150 to 200": [10.4, 0.031, 3.0, 0.15, 7.6], "200 to 250": [9.8, 0.018, 1.5, 0.1, 13.5], "250 to 300": [10.0, 0.017, 1.4, 0.1, 18.6], "300 to 350": [5.6, 0.014, 0.6, 0.06, 22.7], "350 to 400": [6.1, 0.012, 0.5, 0.05, 21.1], "400 to 450": [2.1, 0.003, 0.1, 0.04, 3.5], "450 to 500": [0.3, 0.0, 0.0, 0.02, 0.1]}}, "run_times": ["r²SCAN+rVV10 relaxation, perturbation theory with a field and Allen–Feldman sums in our DFT code, 2 runs (95 to 99 atoms): 2,641 to 2,947 s each on 16 vCPUs (AMD EPYC).", "r²SCAN+rVV10 relaxation, perturbation theory and Allen–Feldman sums in our DFT code, 4 runs (99 to 101 atoms): 2,263 to 6,610 s each on 16 vCPUs (AMD EPYC)."]}